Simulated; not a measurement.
{"material": "ScIr on 6H-SiC(000-1)", "family": "contacts to silicon carbide", "design": {"semiconductor": "6H-SiC", "face": "(000-1)", "contact": "ScIr"}, "name": "ScIr on 6H-SiC(000-1)", "semiconductor": "6H-SiC", "semiconductor_face": "(000-1)", "contact": "ScIr", "contact_structure": "relaxed from COD 1537629", "contact_space_group": "Pm-3m", "spin": "none, so any magnetic order is left out", "terminating_element": null, "segregated_element": null, "method": "Periodic cells of alternating semiconductor and contact, each with two interfaces and its own orientation of the contact, which takes the strain. The learned potential PET-MAD chose each cell's endings and arrangement. Our DFT code then relaxed all but the semiconductor's middle in r²SCAN (PAW, 480 eV). A barrier joins r²SCAN's Fermi level to the bulk's HSE06 band edges through the electrostatic potential in that middle, with spin–orbit coupling in the valence edge. It is the named face's, and the interface energy is the mean of that face's and the opposite one's. The interface energy is against the bulk semiconductor and the strained contact, whose strain energy is the learned potential's, at the chemical potentials given, which are in the middle of any range that is left free, and against the pure element for any added atoms. That with no reservoir has each cell at the potentials that favour it least, of those that the two crystals allow. A relaxation has settled once its forces are under 0.12 eV/Å and the next step promises under 0.03 eV, or once they are under 0.35 eV/Å and two steps have gained under 0.03 eV.", "check_against_measurements": {"summary": "This method failed its comparison with measurements on such contacts. Against 8 published barriers of cleanly laid or reacted contacts on bare 6H-SiC, it was 0.39 eV off (root mean square), and 0.18 eV too high on average. Seven more, on oxygen-covered 3C-SiC, were 0.71 eV too low. Over all 15, the difference between two contacts was 0.51 eV off, which is worse than the 0.41 eV of predicting none, and had the right sign in only 12 of 23 pairs that differ by 0.2 eV or more. Most compounds, and interface energies, are unchecked. The calculated gaps are 0.11 to 0.14 eV under the measured ones in Hara's thesis (Kyoto University). So these values are this method's, and aren't known to be a real contact's.", "properties": {}}, "notes": ["on this polar face the barrier is rough, as the potential's slope in the semiconductor's middle is followed in a straight line to the face", "every interface is clean and at 0 K; the search lets the outer 3 to 4 Å of each crystal mix, which for a reactive metal can take up most or all of the contact, as that may be only 11 Å thick", "the search is short and can miss the lowest arrangement, and the barriers have no image lowering or band bending", "the k-mesh is shifted to leave out the zone's centre, so states at a band's very edge aren't sampled; a negative barrier means that the Fermi level lies in the band, and its size is rough", "VASP supplied the band edges' small steps from the k-mesh to the true extrema, and the spin–orbit shift", "the search could add or remove outer atoms, so the element that meets the contact needn't be the one that usually ends this face"], "caution": "Some of these results are doubtful; see the notes after them.", "electron_barrier_eV": 1.62, "hole_barrier_eV": 1.29, "hse06_band_gap_eV": 2.91, "interface_energy_J_per_m2": 1.7, "interface_energy_with_no_reservoir_J_per_m2": 2.27, "values_are": "means over the cells", "cells_without_a_result": 0, "barrier_standard_error_eV": 0.32, "barrier_standard_error_is": "from these cells' scatter", "chemical_potentials_against_the_elements_eV": {"Si": -0.36, "C": -0.36, "Sc": -1.14, "Ir": -1.14}, "cells": [{"contact_face": "(111)", "contact_strains_percent": [3.5, 3.5], "area_angstrom2": 57.4, "formula": "C56Ir21Sc19Si64", "electron_barrier_eV": 1.58, "hole_barrier_eV": 1.33, "interface_energy_J_per_m2": 1.54, "rough_electron_barrier_at_the_opposite_face_eV": 1.35, "k_mesh": [4, 4, 1], "largest_force_eV_per_angstrom": 0.053, "relaxation_settled": true, "thickest_mixed_layer_angstrom": 0.0, "contact_atoms": 40, "contact_atoms_over_3.6_angstrom_from_the_semiconductors": 24, "structure_from_the_learned_potential": {"lattice_angstrom": [[6.153, 5.329, 0.0], [-7.692, 2.664, 0.0], [-2.055, -0.009, 34.789]], "species": ["Sc", "Sc", "Sc", "Ir", "Ir", "Ir", "Sc", "Sc", "Sc", "Ir", "Ir", "Ir", "Si", "Si", "Si", "Si", "Si", "Si", "Si", "Si", "Si", "C", "C", "C", "C", "C", "C", "C", "Si", "Si", "Si", "Si", "Si", "Si", "Si", "C", "C", "C", "C", "C", "C", "C", "Si", "Si", "Si", "Si", "Si", "Si", "Si", "C", "C", "C", "C", "C", "C", "C", "Si", "Si", "Si", "Si", "Si", "Si", "Si", "C", "C", "C", "C", "C", "C", "C", "Si", "Si", "Si", "Si", "Si", "Si", "Si", "C", "C", "C", "C", "C", "C", "C", "Si", "Si", "Si", "Si", "Si", "Si", "Si", "C", "C", "C", "C", "C", "C", "C", "Si", "Si", "Si", "Si", "Si", "Si", "Si", "C", "C", "C", "C", "C", "C", "C", "Si", "Si", "Si", "Si", "Si", "Si", "Si", "C", "C", "C", "C", "C", "C", "C", "Si", "Si", "Si", "Si", "Si", "Si", "Sc", "Ir", "Ir", "Ir", "Sc", "Sc", "Sc", "Ir", "Ir", "Ir", "Sc", "Sc", "Sc", "Ir", "Ir", "Ir", "Sc", "Sc", "Sc", "Ir", "Ir", "Ir", "Sc", "Sc", "Sc", "Ir", "Ir", "Ir"], "cartesian_positions_angstrom": [[-2.058, 3.544, -15.425], [-6.67, 2.681, -15.423], [2.582, 4.439, -15.425], [-1.537, 0.894, -14.647], [-4.615, 4.449, -14.596], [0.001, 5.33, -14.563], [0.474, 2.93, -13.404], [-4.311, 1.615, -13.4], [-2.318, 6.118, -13.403], [-6.817, 3.034, -12.652], [-2.295, 3.239, -12.652], [2.954, 4.392, -12.654], [-1.539, 0.888, -12.384], [-4.623, 4.437, -12.328], [-0.063, 7.213, -10.554], [1.662, 4.445, -10.554], [-1.598, 4.334, -10.553], [4.476, 4.408, -10.425], [-3.037, 1.917, -10.423], [0.1, 1.675, -10.426], [-4.613, 4.443, -10.085], [1.534, 6.272, -9.952], [0.047, 3.533, -9.951], [-1.581, 6.189, -9.951], [-1.538, 0.891, -9.803], [-3.045, 3.575, -9.602], [-6.15, 3.519, -9.604], [3.044, 3.572, -9.604], [-1.558, 6.203, -7.965], [1.534, 6.245, -7.966], [0.024, 3.547, -7.966], [-1.538, 0.889, -7.88], [-3.055, 3.553, -7.773], [-6.164, 3.537, -7.775], [3.066, 3.574, -7.775], [0.0, 5.331, -7.349], [-1.561, 7.961, -7.254], [3.059, 5.368, -7.255], [-1.496, 2.662, -7.254], [1.522, 2.67, -7.22], [-3.066, 5.343, -7.22], [-4.61, 2.651, -7.219], [-4.614, 2.653, -5.337], [-3.065, 5.336, -5.337], [-1.516, 2.663, -5.353], [0.001, 5.33, -5.396], [-0.01, -0.016, -5.353], [1.529, 2.672, -5.337], [3.068, 5.349, -5.353], [-6.159, 3.55, -4.722], [3.078, 3.561, -4.722], [-3.069, 3.549, -4.722], [-1.527, 6.211, -4.72], [-1.538, 0.888, -4.72], [0.001, 3.567, -4.72], [1.527, 6.211, -4.72], [-6.153, 3.553, -2.831], [3.077, 3.553, -2.831], [-3.077, 3.553, -2.831], [-1.538, 6.217, -2.831], [-1.538, 0.888, -2.831], [0.0, 3.553, -2.831], [1.538, 6.217, -2.831], [0.0, 1.776, -2.204], [1.538, 4.441, -2.204], [-4.615, 4.441, -2.204], [4.615, 4.441, -2.204], [-3.077, 1.776, -2.204], [-1.538, 4.441, -2.204], [0.0, 7.105, -2.204], [0.0, 1.776, -0.317], [1.538, 4.441, -0.317], [-4.615, 4.441, -0.317], [4.615, 4.441, -0.317], [-3.077, 1.776, -0.317], [-1.538, 4.441, -0.317], [0.0, 7.105, -0.317], [-4.615, 2.664, 0.307], [-3.077, 5.329, 0.307], [-1.538, 2.664, 0.307], [0.0, 5.329, 0.307], [0.0, 0.0, 0.307], [1.538, 2.664, 0.307], [3.077, 5.329, 0.307], [-4.615, 2.664, 2.2], [-3.077, 5.329, 2.2], [-1.538, 2.664, 2.2], [0.0, 5.329, 2.2], [0.0, 0.0, 2.2], [1.538, 2.664, 2.2], [3.077, 5.329, 2.2], [0.0, 1.776, 2.831], [1.538, 4.441, 2.831], [-4.615, 4.441, 2.831], [4.615, 4.441, 2.831], [-3.077, 1.776, 2.831], [-1.538, 4.441, 2.831], [0.0, 7.105, 2.831], [-0.007, 1.774, 4.729], [1.532, 4.428, 4.716], [-4.603, 4.439, 4.716], [4.609, 4.449, 4.716], [-3.073, 1.78, 4.729], [-1.535, 4.432, 4.729], [-0.0, 7.103, 4.702], [-6.146, 3.552, 5.319], [3.077, 3.551, 5.342], [-3.072, 3.559, 5.382], [-1.544, 6.22, 5.319], [-1.548, 0.886, 5.382], [0.005, 3.542, 5.383], [1.536, 6.207, 5.319], [-1.546, 6.235, 7.188], [-6.133, 3.544, 7.188], [1.522, 6.197, 7.188], [3.077, 3.549, 7.221], [-3.046, 3.551, 7.305], [-0.013, 3.521, 7.306], [-1.556, 0.91, 7.306], [-4.614, 2.634, 7.809], [-0.025, 5.337, 7.811], [-7.67, 2.676, 7.811], [-3.071, 5.381, 7.877], [3.024, 5.302, 7.877], [1.585, 2.627, 7.877], [-1.539, 2.661, 7.947], [-0.203, 5.622, 9.655], [-4.776, 2.342, 9.654], [-7.332, 2.679, 9.657], [2.777, 5.194, 9.774], [1.812, 2.477, 9.775], [-3.041, 5.649, 9.775], [-1.534, 2.66, 10.201], [4.758, 5.16, 11.151], [-4.056, 3.95, 11.152], [0.841, 4.201, 11.152], [0.95, 1.58, 12.14], [-1.845, 5.353, 12.147], [2.439, 6.378, 12.141], [-1.536, 2.661, 12.959], [3.079, 3.549, 13.018], [0.002, 7.102, 13.152], [5.063, 5.289, 13.937], [0.578, 4.392, 13.935], [-4.094, 3.625, 13.936], [-2.022, 5.314, 14.833], [1.002, 1.753, 14.824], [2.562, 6.243, 14.818], [-1.537, 2.665, 15.737], [-0.003, 7.098, 15.778], [3.081, 3.545, 15.731], [5.124, 5.319, 16.653], [0.509, 4.433, 16.652], [-4.094, 3.559, 16.652], [-2.055, 5.323, 17.563], [1.025, 1.773, 17.515], [2.565, 6.209, 17.499], [-1.536, 2.657, 18.518], [-0.003, 7.105, 18.539], [3.072, 3.545, 18.522]]}, "structure_relaxed_in_r2scan": {"lattice_angstrom": [[6.153, 5.329, 0.0], [-7.692, 2.664, 0.0], [-2.062, -0.048, 34.739]], "species": ["Sc", "Sc", "Sc", "Ir", "Ir", "Ir", "Sc", "Sc", "Sc", "Ir", "Ir", "Ir", "Si", "Si", "Si", "Si", "Si", "Si", "Si", "Si", "Si", "C", "C", "C", "C", "C", "C", "C", "Si", "Si", "Si", "Si", "Si", "Si", "Si", "C", "C", "C", "C", "C", "C", "C", "Si", "Si", "Si", "Si", "Si", "Si", "Si", "C", "C", "C", "C", "C", "C", "C", "Si", "Si", "Si", "Si", "Si", "Si", "Si", "C", "C", "C", "C", "C", "C", "C", "Si", "Si", "Si", "Si", "Si", "Si", "Si", "C", "C", "C", "C", "C", "C", "C", "Si", "Si", "Si", "Si", "Si", "Si", "Si", "C", "C", "C", "C", "C", "C", "C", "Si", "Si", "Si", "Si", "Si", "Si", "Si", "C", "C", "C", "C", "C", "C", "C", "Si", "Si", "Si", "Si", "Si", "Si", "Si", "C", "C", "C", "C", "C", "C", "C", "Si", "Si", "Si", "Si", "Si", "Si", "Sc", "Ir", "Ir", "Ir", "Sc", "Sc", "Sc", "Ir", "Ir", "Ir", "Sc", "Sc", "Sc", "Ir", "Ir", "Ir", "Sc", "Sc", "Sc", "Ir", "Ir", "Ir", "Sc", "Sc", "Sc", "Ir", "Ir", "Ir"], "cartesian_positions_angstrom": [[-2.058, 3.55, -15.398], [-6.67, 2.69, -15.398], [2.597, 4.447, -15.394], [-1.534, 0.903, -14.626], [-4.609, 4.446, -14.593], [0.006, 5.335, -14.549], [0.48, 2.916, -13.393], [-4.302, 1.621, -13.373], [-2.32, 6.13, -13.385], [-6.836, 3.002, -12.645], [-2.254, 3.247, -12.65], [2.941, 4.426, -12.645], [-1.537, 0.895, -12.363], [-4.607, 4.452, -12.346], [-0.057, 7.207, -10.537], [1.653, 4.44, -10.537], [-1.598, 4.342, -10.535], [4.485, 4.408, -10.429], [-3.039, 1.905, -10.425], [0.093, 1.678, -10.426], [-4.617, 4.439, -10.113], [1.536, 6.263, -9.936], [0.04, 3.53, -9.937], [-1.578, 6.192, -9.936], [-1.539, 0.888, -9.797], [-3.058, 3.57, -9.611], [-6.148, 3.526, -9.61], [3.051, 3.559, -9.614], [-1.559, 6.201, -7.958], [1.535, 6.242, -7.957], [0.023, 3.542, -7.957], [-1.539, 0.888, -7.878], [-3.062, 3.55, -7.784], [-6.163, 3.54, -7.784], [3.07, 3.566, -7.786], [-0.0, 5.329, -7.339], [-1.559, 7.964, -7.251], [3.062, 5.36, -7.251], [-1.504, 2.66, -7.251], [1.524, 2.669, -7.215], [-3.066, 5.338, -7.216], [-4.613, 2.65, -7.215], [-4.615, 2.652, -5.337], [-3.067, 5.334, -5.338], [-1.52, 2.662, -5.353], [-0.0, 5.328, -5.39], [-0.011, -0.016, -5.353], [1.528, 2.67, -5.337], [3.069, 5.345, -5.353], [-6.159, 3.549, -4.721], [3.077, 3.559, -4.721], [-3.071, 3.549, -4.721], [-1.528, 6.212, -4.72], [-1.538, 0.888, -4.719], [-0.001, 3.563, -4.72], [1.529, 6.21, -4.72], [-6.153, 3.553, -2.831], [3.077, 3.553, -2.831], [-3.077, 3.553, -2.831], [-1.538, 6.217, -2.831], [-1.538, 0.888, -2.831], [0.0, 3.553, -2.831], [1.538, 6.217, -2.831], [0.0, 1.776, -2.204], [1.538, 4.441, -2.204], [-4.615, 4.441, -2.204], [4.615, 4.441, -2.204], [-3.077, 1.776, -2.204], [-1.538, 4.441, -2.204], [0.0, 7.105, -2.204], [0.0, 1.776, -0.317], [1.538, 4.441, -0.317], [-4.615, 4.441, -0.317], [4.615, 4.441, -0.317], [-3.077, 1.776, -0.317], [-1.538, 4.441, -0.317], [0.0, 7.105, -0.317], [-4.615, 2.664, 0.307], [-3.077, 5.329, 0.307], [-1.538, 2.664, 0.307], [0.0, 5.329, 0.307], [0.0, 0.0, 0.307], [1.538, 2.664, 0.307], [3.077, 5.329, 0.307], [-4.615, 2.664, 2.2], [-3.077, 5.329, 2.2], [-1.538, 2.664, 2.2], [0.0, 5.329, 2.2], [0.0, 0.0, 2.2], [1.538, 2.664, 2.2], [3.077, 5.329, 2.2], [0.0, 1.776, 2.831], [1.538, 4.441, 2.831], [-4.615, 4.441, 2.831], [4.615, 4.441, 2.831], [-3.077, 1.776, 2.831], [-1.538, 4.441, 2.831], [0.0, 7.105, 2.831], [-0.009, 1.779, 4.729], [1.532, 4.435, 4.717], [-4.606, 4.44, 4.715], [4.613, 4.451, 4.716], [-3.072, 1.784, 4.73], [-1.535, 4.434, 4.73], [0.0, 7.105, 4.707], [-6.151, 3.556, 5.316], [3.078, 3.554, 5.327], [-3.075, 3.562, 5.379], [-1.542, 6.219, 5.323], [-1.548, 0.887, 5.378], [0.007, 3.548, 5.38], [1.54, 6.214, 5.324], [-1.541, 6.228, 7.194], [-6.145, 3.552, 7.183], [1.533, 6.211, 7.196], [3.078, 3.553, 7.198], [-3.048, 3.555, 7.304], [-0.012, 3.528, 7.306], [-1.557, 0.913, 7.303], [-4.625, 2.652, 7.815], [-0.01, 5.346, 7.821], [-7.676, 2.67, 7.81], [-3.068, 5.377, 7.877], [3.031, 5.309, 7.882], [1.58, 2.632, 7.87], [-1.538, 2.665, 7.934], [-0.066, 5.676, 9.665], [-4.899, 2.448, 9.656], [-7.357, 2.602, 9.653], [2.884, 4.955, 9.765], [1.921, 2.626, 9.755], [-3.28, 5.659, 9.76], [-1.528, 2.666, 10.197], [4.791, 5.208, 11.197], [-4.003, 3.895, 11.199], [0.802, 4.188, 11.181], [0.97, 1.586, 12.108], [-1.856, 5.383, 12.109], [2.417, 6.365, 12.086], [-1.536, 2.671, 12.966], [3.081, 3.55, 12.981], [-0.001, 7.11, 13.111], [5.049, 5.308, 13.93], [0.567, 4.397, 13.93], [-4.082, 3.619, 13.924], [-2.019, 5.322, 14.81], [1.004, 1.744, 14.799], [2.549, 6.244, 14.784], [-1.545, 2.662, 15.715], [-0.007, 7.09, 15.746], [3.083, 3.539, 15.693], [5.126, 5.314, 16.629], [0.507, 4.412, 16.631], [-4.099, 3.541, 16.624], [-2.058, 5.302, 17.544], [1.03, 1.757, 17.483], [2.564, 6.189, 17.472], [-1.541, 2.628, 18.461], [-0.003, 7.068, 18.479], [3.076, 3.519, 18.461]]}}, {"contact_face": "(111)", "contact_strains_percent": [1.6, 1.6], "area_angstrom2": 73.8, "formula": "C72Ir24Sc27Si76", "electron_barrier_eV": 2.51, "hole_barrier_eV": 0.4, "interface_energy_J_per_m2": 1.84, "rough_electron_barrier_at_the_opposite_face_eV": 1.29, "k_mesh": [4, 4, 1], "largest_force_eV_per_angstrom": 0.078, "relaxation_settled": true, "thickest_mixed_layer_angstrom": 1.4, "contact_atoms": 51, "contact_atoms_over_3.6_angstrom_from_the_semiconductors": 31, "structure_from_the_learned_potential": {"lattice_angstrom": [[9.23, 0.0, 0.0], [4.615, 7.993, 0.0], [-4.516, -3.128, 33.396]], "species": ["Ir", "Ir", "Ir", "Ir", "Sc", "Sc", "Sc", "Sc", "Ir", "Ir", "Ir", "Ir", "Si", "Sc", "Sc", "Sc", "Si", "Si", "Si", "Si", "Si", "Si", "Si", "Si", "C", "C", "C", "C", "C", "C", "C", "C", "C", "Si", "Si", "Si", "Si", "Si", "Si", "Si", "Si", "Si", "C", "C", "C", "C", "C", "C", "C", "C", "C", "Si", "Si", "Si", "Si", "Si", "Si", "Si", "Si", "Si", "C", "C", "C", "C", "C", "C", "C", "C", "C", "Si", "Si", "Si", "Si", "Si", "Si", "Si", "Si", "Si", "C", "C", "C", "C", "C", "C", "C", "C", "C", "Si", "Si", "Si", "Si", "Si", "Si", "Si", "Si", "Si", "C", "C", "C", "C", "C", "C", "C", "C", "C", "Si", "Si", "Si", "Si", "Si", "Si", "Si", "Si", "Si", "C", "C", "C", "C", "C", "C", "C", "C", "C", "Si", "Si", "Si", "Si", "Si", "Si", "Si", "Si", "Si", "C", "C", "C", "C", "C", "C", "C", "C", "C", "Si", "Si", "Si", "Si", "Si", "Si", "Si", "Si", "Si", "C", "C", "C", "C", "C", "C", "C", "C", "C", "Si", "Si", "Si", "Sc", "Si", "Sc", "Sc", "Sc", "Ir", "Ir", "Ir", "Ir", "Sc", "Sc", "Sc", "Sc", "Ir", "Ir", "Ir", "Ir", "Sc", "Sc", "Sc", "Sc", "Ir", "Ir", "Ir", "Ir", "Sc", "Sc", "Sc", "Sc", "Ir", "Ir", "Ir", "Ir", "Sc", "Sc", "Sc", "Sc"], "cartesian_positions_angstrom": [[11.443, 6.002, -14.829], [6.835, 6.006, -14.822], [4.507, 1.986, -14.812], [9.15, 1.948, -14.632], [9.147, 4.42, -13.754], [2.139, 0.677, -13.719], [6.932, 0.722, -13.684], [4.524, 4.62, -13.674], [9.159, 7.46, -13.051], [2.318, 3.241, -12.679], [4.547, 7.176, -12.663], [6.604, 3.186, -12.491], [4.49, 1.851, -12.496], [11.23, 5.986, -12.31], [7.104, 5.956, -12.307], [9.22, 1.802, -11.119], [9.209, 7.152, -10.607], [10.789, 4.23, -10.394], [12.479, 7.221, -10.379], [3.044, 1.84, -10.378], [6.191, 1.844, -10.358], [5.969, 7.234, -10.363], [7.661, 4.242, -10.347], [4.654, 4.452, -10.268], [10.815, 6.185, -9.993], [7.622, 6.189, -9.976], [4.618, 0.896, -9.828], [1.57, 0.93, -9.771], [7.658, 0.915, -9.759], [9.229, 3.564, -9.739], [3.13, 3.555, -9.649], [4.614, 6.21, -9.616], [6.121, 3.544, -9.574], [10.777, 6.213, -7.972], [7.673, 6.215, -7.961], [7.702, 0.91, -7.908], [1.53, 0.914, -7.913], [9.231, 3.534, -7.898], [4.616, 0.884, -7.902], [3.091, 3.551, -7.788], [4.615, 6.221, -7.772], [6.148, 3.546, -7.744], [9.227, 5.343, -7.322], [10.772, 7.981, -7.297], [7.687, 7.985, -7.298], [9.232, 0.022, -7.248], [10.767, 2.669, -7.237], [12.288, 5.338, -7.23], [7.705, 2.662, -7.219], [6.168, 5.34, -7.214], [4.611, 2.64, -7.194], [0.002, 0.013, -5.354], [1.535, 2.665, -5.349], [3.064, 5.335, -5.338], [3.077, -0.006, -5.378], [4.614, 2.652, -5.32], [6.166, 5.338, -5.329], [6.153, -0.007, -5.379], [7.702, 2.661, -5.339], [9.231, 5.34, -5.388], [7.687, 0.884, -4.721], [9.232, 3.564, -4.724], [10.761, 6.22, -4.724], [1.545, 0.888, -4.723], [3.074, 3.554, -4.713], [4.613, 6.222, -4.721], [4.615, 0.874, -4.723], [6.157, 3.553, -4.712], [7.702, 6.221, -4.722], [7.692, 0.888, -2.831], [9.23, 3.553, -2.831], [10.768, 6.217, -2.831], [1.538, 0.888, -2.831], [3.077, 3.553, -2.831], [4.615, 6.217, -2.831], [4.615, 0.888, -2.831], [6.153, 3.553, -2.831], [7.692, 6.217, -2.831], [6.153, 1.776, -2.204], [7.692, 4.441, -2.204], [9.23, 7.105, -2.204], [9.23, 1.776, -2.204], [10.768, 4.441, -2.204], [12.307, 7.105, -2.204], [3.077, 1.776, -2.204], [4.615, 4.441, -2.204], [6.153, 7.105, -2.204], [6.153, 1.776, -0.317], [7.692, 4.441, -0.317], [9.23, 7.105, -0.317], [9.23, 1.776, -0.317], [10.768, 4.441, -0.317], [12.307, 7.105, -0.317], [3.077, 1.776, -0.317], [4.615, 4.441, -0.317], [6.153, 7.105, -0.317], [0.0, 0.0, 0.307], [1.538, 2.664, 0.307], [3.077, 5.329, 0.307], [3.077, 0.0, 0.307], [4.615, 2.664, 0.307], [6.153, 5.329, 0.307], [6.153, 0.0, 0.307], [7.692, 2.664, 0.307], [9.23, 5.329, 0.307], [0.0, 0.0, 2.2], [1.538, 2.664, 2.2], [3.077, 5.329, 2.2], [3.077, 0.0, 2.2], [4.615, 2.664, 2.2], [6.153, 5.329, 2.2], [6.153, 0.0, 2.2], [7.692, 2.664, 2.2], [9.23, 5.329, 2.2], [6.153, 1.776, 2.831], [7.692, 4.441, 2.831], [9.23, 7.105, 2.831], [9.23, 1.776, 2.831], [10.768, 4.441, 2.831], [12.307, 7.105, 2.831], [3.077, 1.776, 2.831], [4.615, 4.441, 2.831], [6.153, 7.105, 2.831], [6.168, 1.766, 4.715], [7.706, 4.441, 4.732], [9.23, 7.098, 4.726], [9.23, 1.773, 4.765], [10.754, 4.441, 4.732], [12.296, 7.115, 4.734], [3.062, 1.766, 4.715], [4.615, 4.437, 4.706], [6.164, 7.115, 4.734], [7.687, 0.886, 5.384], [9.23, 3.561, 5.399], [10.756, 6.213, 5.376], [1.543, 0.885, 5.385], [3.068, 3.547, 5.3], [4.615, 6.219, 5.304], [4.615, 0.886, 5.299], [6.162, 3.547, 5.3], [7.704, 6.213, 5.377], [4.614, 6.254, 7.178], [3.03, 3.523, 7.174], [6.199, 3.523, 7.173], [4.614, 0.88, 7.173], [10.762, 6.251, 7.303], [7.698, 6.251, 7.304], [9.229, 3.512, 7.356], [7.677, 0.878, 7.353], [1.553, 0.878, 7.354], [4.615, 2.673, 7.705], [3.09, 5.314, 7.754], [6.14, 5.314, 7.754], [6.108, 0.013, 7.904], [3.122, 0.014, 7.904], [4.615, 7.963, 7.899], [1.56, 2.666, 7.912], [7.668, 2.666, 7.912], [9.23, 5.341, 8.011], [4.616, 2.934, 9.535], [5.867, 5.044, 9.56], [3.368, 5.044, 9.56], [9.236, 7.704, 9.648], [9.232, 5.034, 9.957], [4.615, 7.473, 10.119], [1.884, 2.683, 10.199], [7.348, 2.681, 10.201], [11.237, 5.619, 11.304], [7.227, 5.613, 11.305], [4.619, 1.655, 11.43], [9.233, 1.51, 11.614], [4.618, 4.298, 12.103], [2.393, 0.199, 12.232], [6.848, 0.202, 12.234], [9.234, 4.102, 12.428], [4.62, 6.863, 13.113], [9.233, 6.88, 13.18], [2.345, 2.866, 13.18], [6.894, 2.867, 13.181], [9.238, 1.494, 14.195], [11.541, 5.536, 14.058], [4.618, 1.545, 14.13], [6.929, 5.538, 14.063], [2.328, 0.189, 15.04], [4.62, 4.214, 14.922], [6.91, 0.191, 15.026], [9.233, 4.208, 15.104], [6.932, 2.866, 15.888], [9.233, 6.855, 15.932], [2.307, 2.866, 15.891], [4.619, 6.848, 15.842], [9.239, 1.51, 16.928], [11.544, 5.543, 16.864], [4.614, 1.513, 16.907], [6.926, 5.551, 16.885], [4.624, 4.181, 17.645], [2.32, 0.182, 17.811], [9.232, 4.208, 17.824], [6.915, 0.18, 17.783]]}, "structure_relaxed_in_r2scan": {"lattice_angstrom": [[9.23, 0.0, 0.0], [4.615, 7.993, 0.0], [-4.577, -3.05, 33.381]], "species": ["Ir", "Ir", "Ir", "Ir", "Sc", "Sc", "Sc", "Sc", "Ir", "Ir", "Ir", "Ir", "Si", "Sc", "Sc", "Sc", "Si", "Si", "Si", "Si", "Si", "Si", "Si", "Si", "C", "C", "C", "C", "C", "C", "C", "C", "C", "Si", "Si", "Si", "Si", "Si", "Si", "Si", "Si", "Si", "C", "C", "C", "C", "C", "C", "C", "C", "C", "Si", "Si", "Si", "Si", "Si", "Si", "Si", "Si", "Si", "C", "C", "C", "C", "C", "C", "C", "C", "C", "Si", "Si", "Si", "Si", "Si", "Si", "Si", "Si", "Si", "C", "C", "C", "C", "C", "C", "C", "C", "C", "Si", "Si", "Si", "Si", "Si", "Si", "Si", "Si", "Si", "C", "C", "C", "C", "C", "C", "C", "C", "C", "Si", "Si", "Si", "Si", "Si", "Si", "Si", "Si", "Si", "C", "C", "C", "C", "C", "C", "C", "C", "C", "Si", "Si", "Si", "Si", "Si", "Si", "Si", "Si", "Si", "C", "C", "C", "C", "C", "C", "C", "C", "C", "Si", "Si", "Si", "Si", "Si", "Si", "Si", "Si", "Si", "C", "C", "C", "C", "C", "C", "C", "C", "C", "Si", "Si", "Si", "Sc", "Si", "Sc", "Sc", "Sc", "Ir", "Ir", "Ir", "Ir", "Sc", "Sc", "Sc", "Sc", "Ir", "Ir", "Ir", "Ir", "Sc", "Sc", "Sc", "Sc", "Ir", "Ir", "Ir", "Ir", "Sc", "Sc", "Sc", "Sc", "Ir", "Ir", "Ir", "Ir", "Sc", "Sc", "Sc", "Sc"], "cartesian_positions_angstrom": [[11.484, 5.908, -14.809], [6.9, 5.912, -14.806], [4.576, 1.89, -14.814], [9.197, 1.856, -14.627], [9.192, 4.367, -13.814], [2.203, 0.632, -13.728], [6.97, 0.634, -13.72], [4.577, 4.546, -13.663], [9.203, 7.404, -13.04], [2.443, 3.164, -12.596], [4.582, 7.071, -12.634], [6.71, 3.173, -12.578], [4.587, 1.805, -12.504], [11.27, 5.93, -12.291], [7.128, 5.931, -12.29], [9.229, 1.783, -11.102], [9.221, 7.134, -10.627], [10.796, 4.216, -10.376], [12.486, 7.192, -10.381], [3.038, 1.84, -10.387], [6.194, 1.84, -10.382], [5.975, 7.204, -10.364], [7.664, 4.224, -10.368], [4.639, 4.453, -10.268], [10.818, 6.169, -10.0], [7.637, 6.173, -9.989], [4.615, 0.891, -9.853], [1.58, 0.903, -9.774], [7.652, 0.892, -9.78], [9.23, 3.552, -9.74], [3.131, 3.545, -9.63], [4.619, 6.2, -9.603], [6.118, 3.537, -9.602], [10.781, 6.204, -7.963], [7.678, 6.205, -7.957], [7.698, 0.901, -7.915], [1.534, 0.903, -7.911], [9.23, 3.529, -7.894], [4.616, 0.886, -7.913], [3.092, 3.546, -7.78], [4.616, 6.216, -7.767], [6.147, 3.542, -7.764], [9.231, 5.334, -7.32], [10.77, 7.976, -7.306], [7.692, 7.979, -7.303], [9.231, 0.018, -7.248], [10.766, 2.66, -7.236], [12.291, 5.333, -7.222], [7.7, 2.655, -7.228], [6.17, 5.332, -7.217], [4.615, 2.638, -7.197], [0.0, 0.011, -5.352], [1.534, 2.662, -5.347], [3.062, 5.334, -5.334], [3.079, -0.008, -5.378], [4.616, 2.648, -5.323], [6.167, 5.335, -5.332], [6.15, -0.008, -5.379], [7.698, 2.658, -5.344], [9.23, 5.337, -5.384], [7.686, 0.882, -4.726], [9.231, 3.56, -4.729], [10.759, 6.22, -4.728], [1.545, 0.885, -4.727], [3.077, 3.551, -4.717], [4.615, 6.219, -4.725], [4.615, 0.873, -4.726], [6.156, 3.551, -4.717], [7.701, 6.219, -4.727], [7.692, 0.888, -2.831], [9.23, 3.553, -2.831], [10.768, 6.217, -2.831], [1.538, 0.888, -2.831], [3.077, 3.553, -2.831], [4.615, 6.217, -2.831], [4.615, 0.888, -2.831], [6.153, 3.553, -2.831], [7.692, 6.217, -2.831], [6.153, 1.776, -2.204], [7.692, 4.441, -2.204], [9.23, 7.105, -2.204], [9.23, 1.776, -2.204], [10.768, 4.441, -2.204], [12.307, 7.105, -2.204], [3.077, 1.776, -2.204], [4.615, 4.441, -2.204], [6.153, 7.105, -2.204], [6.153, 1.776, -0.317], [7.692, 4.441, -0.317], [9.23, 7.105, -0.317], [9.23, 1.776, -0.317], [10.768, 4.441, -0.317], [12.307, 7.105, -0.317], [3.077, 1.776, -0.317], [4.615, 4.441, -0.317], [6.153, 7.105, -0.317], [0.0, 0.0, 0.307], [1.538, 2.664, 0.307], [3.077, 5.329, 0.307], [3.077, 0.0, 0.307], [4.615, 2.664, 0.307], [6.153, 5.329, 0.307], [6.153, 0.0, 0.307], [7.692, 2.664, 0.307], [9.23, 5.329, 0.307], [0.0, 0.0, 2.2], [1.538, 2.664, 2.2], [3.077, 5.329, 2.2], [3.077, 0.0, 2.2], [4.615, 2.664, 2.2], [6.153, 5.329, 2.2], [6.153, 0.0, 2.2], [7.692, 2.664, 2.2], [9.23, 5.329, 2.2], [6.153, 1.776, 2.831], [7.692, 4.441, 2.831], [9.23, 7.105, 2.831], [9.23, 1.776, 2.831], [10.768, 4.441, 2.831], [12.307, 7.105, 2.831], [3.077, 1.776, 2.831], [4.615, 4.441, 2.831], [6.153, 7.105, 2.831], [6.168, 1.768, 4.711], [7.702, 4.441, 4.73], [9.23, 7.098, 4.724], [9.23, 1.773, 4.758], [10.755, 4.44, 4.73], [12.298, 7.118, 4.732], [3.06, 1.769, 4.711], [4.615, 4.44, 4.706], [6.16, 7.117, 4.731], [7.686, 0.89, 5.379], [9.228, 3.563, 5.395], [10.758, 6.211, 5.374], [1.544, 0.888, 5.379], [3.071, 3.549, 5.299], [4.613, 6.22, 5.304], [4.614, 0.889, 5.295], [6.158, 3.548, 5.299], [7.701, 6.213, 5.373], [4.612, 6.255, 7.168], [3.031, 3.524, 7.165], [6.195, 3.524, 7.164], [4.614, 0.884, 7.155], [10.767, 6.246, 7.294], [7.69, 6.246, 7.292], [9.228, 3.512, 7.339], [7.674, 0.887, 7.331], [1.551, 0.888, 7.329], [4.612, 2.666, 7.708], [3.095, 5.312, 7.76], [6.131, 5.313, 7.757], [6.111, 0.014, 7.894], [3.115, 0.016, 7.891], [4.613, 7.975, 7.874], [1.557, 2.674, 7.906], [7.669, 2.674, 7.905], [9.228, 5.344, 8.019], [4.63, 2.935, 9.542], [5.872, 5.031, 9.567], [3.365, 5.037, 9.57], [9.221, 7.734, 9.595], [9.223, 5.077, 9.929], [4.634, 7.488, 10.027], [1.917, 2.618, 10.147], [7.329, 2.628, 10.153], [11.193, 5.566, 11.304], [7.261, 5.557, 11.307], [4.606, 1.604, 11.433], [9.232, 1.486, 11.602], [4.618, 4.268, 12.085], [2.381, 0.161, 12.209], [6.84, 0.169, 12.21], [9.233, 4.082, 12.41], [4.613, 6.848, 13.134], [9.23, 6.848, 13.198], [2.332, 2.834, 13.198], [6.898, 2.842, 13.186], [9.222, 1.476, 14.178], [11.539, 5.511, 14.063], [4.608, 1.521, 14.108], [6.922, 5.512, 14.064], [2.318, 0.166, 15.021], [4.617, 4.19, 14.91], [6.905, 0.166, 15.022], [9.229, 4.179, 15.091], [6.93, 2.843, 15.882], [9.23, 6.828, 15.922], [2.293, 2.839, 15.886], [4.615, 6.828, 15.849], [9.227, 1.49, 16.904], [11.535, 5.511, 16.863], [4.611, 1.494, 16.859], [6.926, 5.518, 16.864], [4.617, 4.17, 17.627], [2.304, 0.168, 17.776], [9.231, 4.179, 17.817], [6.925, 0.167, 17.767]]}}, {"contact_face": "(110)", "contact_strains_percent": [6.7, -5.2], "area_angstrom2": 73.8, "formula": "C72Ir29Sc30Si81", "electron_barrier_eV": 1.02, "hole_barrier_eV": 1.89, "interface_energy_J_per_m2": 1.72, "rough_electron_barrier_at_the_opposite_face_eV": 0.92, "k_mesh": [4, 4, 1], "largest_force_eV_per_angstrom": 0.066, "relaxation_settled": true, "thickest_mixed_layer_angstrom": 0.6, "contact_atoms": 59, "contact_atoms_over_3.6_angstrom_from_the_semiconductors": 36, "structure_from_the_learned_potential": {"lattice_angstrom": [[6.153, 5.329, 0.0], [-4.615, 7.993, 0.0], [-3.202, 0.565, 35.574]], "species": ["Sc", "Sc", "Sc", "Ir", "Ir", "Sc", "Sc", "Ir", "Ir", "Ir", "Si", "Ir", "Sc", "Sc", "Sc", "Sc", "Sc", "Ir", "Ir", "Ir", "Si", "Si", "Si", "Si", "Si", "Si", "Si", "Si", "Si", "C", "C", "C", "C", "C", "C", "C", "C", "C", "Si", "Si", "Si", "Si", "Si", "Si", "Si", "Si", "Si", "C", "C", "C", "C", "C", "C", "C", "C", "C", "Si", "Si", "Si", "Si", "Si", "Si", "Si", "Si", "Si", "C", "C", "C", "C", "C", "C", "C", "C", "C", "Si", "Si", "Si", "Si", "Si", "Si", "Si", "Si", "Si", "C", "C", "C", "C", "C", "C", "C", "C", "C", "Si", "Si", "Si", "Si", "Si", "Si", "Si", "Si", "Si", "C", "C", "C", "C", "C", "C", "C", "C", "C", "Si", "Si", "Si", "Si", "Si", "Si", "Si", "Si", "Si", "C", "C", "C", "C", "C", "C", "C", "C", "C", "Si", "Si", "Si", "Si", "Si", "Si", "Si", "Si", "Si", "C", "C", "C", "C", "C", "C", "C", "C", "C", "Si", "Si", "Si", "Si", "Si", "Si", "Si", "Si", "Si", "C", "C", "C", "C", "C", "C", "C", "C", "C", "Si", "Si", "Si", "Si", "Si", "Si", "Si", "Si", "Sc", "Ir", "Ir", "Ir", "Ir", "Ir", "Sc", "Sc", "Sc", "Sc", "Ir", "Sc", "Sc", "Ir", "Sc", "Ir", "Sc", "Ir", "Ir", "Sc", "Ir", "Ir", "Ir", "Ir", "Ir", "Sc", "Sc", "Sc", "Sc", "Sc", "Ir", "Ir", "Ir", "Ir", "Ir", "Sc", "Sc", "Sc", "Sc", "Sc"], "cartesian_positions_angstrom": [[-0.809, 10.246, -15.04], [0.092, 1.654, -15.002], [2.523, 10.846, -14.908], [4.993, 4.626, -14.913], [1.122, 8.365, -14.888], [2.967, 6.425, -14.843], [-0.323, 5.972, -14.819], [-1.76, 3.572, -14.861], [1.612, 3.952, -14.814], [-2.32, 7.969, -14.786], [1.971, 1.899, -13.083], [0.913, 10.593, -12.782], [-4.205, 7.709, -12.697], [-0.484, 8.326, -12.662], [2.785, 8.706, -12.611], [3.273, 4.108, -12.625], [-0.134, 3.63, -12.608], [-2.083, 5.826, -12.608], [1.141, 6.112, -12.556], [4.292, 6.567, -12.47], [-1.631, 9.79, -10.492], [1.413, 9.861, -10.484], [-1.646, 4.561, -10.459], [1.501, 4.582, -10.46], [-0.122, 1.714, -10.44], [-2.903, 6.991, -10.396], [0.126, 6.988, -10.355], [3.16, 7.027, -10.346], [4.726, 4.516, -10.364], [-0.042, 3.571, -9.94], [3.086, 3.603, -9.93], [-0.072, 8.86, -9.872], [3.001, 8.888, -9.877], [-3.121, 8.852, -9.867], [1.61, 11.571, -9.727], [-1.432, 6.203, -9.619], [1.623, 6.221, -9.605], [4.635, 6.21, -9.559], [-0.018, 3.562, -7.943], [-0.026, 8.875, -7.921], [3.079, 3.572, -7.933], [3.049, 8.89, -7.923], [-3.091, 8.867, -7.918], [1.562, 11.556, -7.85], [-1.512, 6.211, -7.787], [1.562, 6.214, -7.774], [4.625, 6.215, -7.748], [1.533, 2.668, -7.336], [-0.008, 10.659, -7.305], [-1.55, 2.695, -7.264], [1.524, 8.014, -7.258], [-1.548, 8.007, -7.254], [3.082, 10.647, -7.244], [0.02, 5.307, -7.224], [-4.593, 7.992, -7.21], [3.087, 5.308, -7.199], [3.074, 10.652, -5.348], [-1.538, 8.004, -5.353], [-0.006, 10.657, -5.373], [4.613, 8.01, -5.354], [0.006, 5.318, -5.335], [1.536, 8.007, -5.352], [0.015, 0.0, -5.331], [1.536, 2.665, -5.384], [3.08, 5.316, -5.322], [1.533, 11.541, -4.725], [-3.07, 8.891, -4.723], [3.072, 3.54, -4.726], [3.076, 8.883, -4.717], [-1.538, 6.219, -4.726], [-0.001, 8.888, -4.726], [4.62, 6.223, -4.722], [0.006, 3.546, -4.723], [1.54, 6.222, -4.72], [1.538, 11.546, -2.831], [-3.077, 8.882, -2.831], [3.077, 3.553, -2.831], [3.077, 8.882, -2.831], [-1.538, 6.217, -2.831], [0.0, 8.882, -2.831], [4.615, 6.217, -2.831], [0.0, 3.553, -2.831], [1.538, 6.217, -2.831], [4.615, 4.441, -2.204], [0.0, 1.776, -2.204], [1.538, 4.441, -2.204], [1.538, 9.77, -2.204], [-3.077, 7.105, -2.204], [-1.538, 9.77, -2.204], [3.077, 7.105, -2.204], [-1.538, 4.441, -2.204], [0.0, 7.105, -2.204], [4.615, 4.441, -0.317], [0.0, 1.776, -0.317], [1.538, 4.441, -0.317], [1.538, 9.77, -0.317], [-3.077, 7.105, -0.317], [-1.538, 9.77, -0.317], [3.077, 7.105, -0.317], [-1.538, 4.441, -0.317], [0.0, 7.105, -0.317], [3.077, 10.658, 0.307], [-1.538, 7.993, 0.307], [0.0, 10.658, 0.307], [4.615, 7.993, 0.307], [0.0, 5.329, 0.307], [1.538, 7.993, 0.307], [0.0, 0.0, 0.307], [1.538, 2.664, 0.307], [3.077, 5.329, 0.307], [3.077, 10.658, 2.2], [-1.538, 7.993, 2.2], [0.0, 10.658, 2.2], [4.615, 7.993, 2.2], [0.0, 5.329, 2.2], [1.538, 7.993, 2.2], [0.0, 0.0, 2.2], [1.538, 2.664, 2.2], [3.077, 5.329, 2.2], [4.615, 4.441, 2.831], [0.0, 1.776, 2.831], [1.538, 4.441, 2.831], [1.538, 9.77, 2.831], [-3.077, 7.105, 2.831], [-1.538, 9.77, 2.831], [3.077, 7.105, 2.831], [-1.538, 4.441, 2.831], [0.0, 7.105, 2.831], [4.62, 4.434, 4.718], [0.002, 1.777, 4.704], [1.546, 4.438, 4.712], [1.527, 9.769, 4.729], [-3.08, 7.093, 4.72], [-1.533, 9.773, 4.717], [3.073, 7.105, 4.704], [-1.538, 4.437, 4.716], [-0.007, 7.111, 4.723], [1.54, 11.542, 5.376], [-3.076, 8.878, 5.318], [3.081, 3.558, 5.358], [3.075, 8.876, 5.346], [-1.536, 6.206, 5.365], [-0.013, 8.88, 5.381], [4.613, 6.221, 5.324], [0.006, 3.552, 5.348], [1.535, 6.216, 5.331], [-3.082, 8.873, 7.179], [4.611, 6.223, 7.189], [1.538, 6.216, 7.201], [3.066, 8.869, 7.223], [0.026, 3.551, 7.228], [-1.532, 6.192, 7.254], [3.12, 3.55, 7.258], [1.502, 11.525, 7.289], [-0.028, 8.918, 7.3], [6.136, 5.353, 7.814], [-1.528, 2.668, 7.83], [1.523, 7.989, 7.833], [1.569, 2.649, 7.826], [3.085, 5.356, 7.847], [3.078, 10.623, 7.879], [-1.581, 7.967, 7.872], [0.03, 5.313, 7.883], [-0.011, 10.667, 7.939], [0.133, 0.29, 9.661], [-1.416, 2.61, 9.683], [1.539, 7.771, 9.684], [1.511, 2.508, 9.692], [-2.024, 7.812, 9.706], [3.034, 5.613, 9.713], [-3.029, 5.269, 9.754], [0.22, 5.416, 9.774], [-0.198, 10.819, 10.247], [1.81, 4.3, 11.24], [-1.39, 4.427, 11.28], [4.742, 5.217, 11.38], [1.671, 9.482, 11.433], [-2.01, 9.231, 11.625], [-0.148, 7.201, 11.755], [-3.458, 6.82, 11.795], [3.118, 7.344, 11.828], [0.103, 2.194, 11.839], [1.004, 11.631, 13.872], [-0.368, 9.4, 13.815], [0.168, 4.847, 13.8], [2.037, 2.954, 13.925], [3.427, 5.215, 13.861], [-1.74, 6.876, 13.937], [3.0, 9.791, 13.892], [1.516, 7.353, 13.95], [-1.361, 2.431, 14.002], [-3.837, 8.62, 14.151], [1.252, 9.496, 16.174], [5.174, 5.7, 16.197], [-1.533, 4.666, 16.16], [-2.116, 8.933, 16.211], [1.799, 5.17, 16.152], [-3.52, 6.508, 16.208], [0.436, 2.798, 16.203], [-0.152, 7.079, 16.141], [-0.768, 11.31, 16.175], [3.189, 7.572, 16.176], [0.944, 11.623, 18.454], [-1.268, 2.515, 18.44], [-1.852, 6.788, 18.452], [2.196, 3.072, 18.394], [1.474, 7.317, 18.402], [-3.846, 8.649, 18.417], [0.112, 4.928, 18.399], [-0.447, 9.194, 18.43], [3.521, 5.46, 18.405], [2.918, 9.73, 18.427]]}, "structure_relaxed_in_r2scan": {"lattice_angstrom": [[6.153, 5.329, 0.0], [-4.615, 7.993, 0.0], [-3.25, 0.621, 35.557]], "species": ["Sc", "Sc", "Sc", "Ir", "Ir", "Sc", "Sc", "Ir", "Ir", "Ir", "Si", "Ir", "Sc", "Sc", "Sc", "Sc", "Sc", "Ir", "Ir", "Ir", "Si", "Si", "Si", "Si", "Si", "Si", "Si", "Si", "Si", "C", "C", "C", "C", "C", "C", "C", "C", "C", "Si", "Si", "Si", "Si", "Si", "Si", "Si", "Si", "Si", "C", "C", "C", "C", "C", "C", "C", "C", "C", "Si", "Si", "Si", "Si", "Si", "Si", "Si", "Si", "Si", "C", "C", "C", "C", "C", "C", "C", "C", "C", "Si", "Si", "Si", "Si", "Si", "Si", "Si", "Si", "Si", "C", "C", "C", "C", "C", "C", "C", "C", "C", "Si", "Si", "Si", "Si", "Si", "Si", "Si", "Si", "Si", "C", "C", "C", "C", "C", "C", "C", "C", "C", "Si", "Si", "Si", "Si", "Si", "Si", "Si", "Si", "Si", "C", "C", "C", "C", "C", "C", "C", "C", "C", "Si", "Si", "Si", "Si", "Si", "Si", "Si", "Si", "Si", "C", "C", "C", "C", "C", "C", "C", "C", "C", "Si", "Si", "Si", "Si", "Si", "Si", "Si", "Si", "Si", "C", "C", "C", "C", "C", "C", "C", "C", "C", "Si", "Si", "Si", "Si", "Si", "Si", "Si", "Si", "Sc", "Ir", "Ir", "Ir", "Ir", "Ir", "Sc", "Sc", "Sc", "Sc", "Ir", "Sc", "Sc", "Ir", "Sc", "Ir", "Sc", "Ir", "Ir", "Sc", "Ir", "Ir", "Ir", "Ir", "Ir", "Sc", "Sc", "Sc", "Sc", "Sc", "Ir", "Ir", "Ir", "Ir", "Ir", "Sc", "Sc", "Sc", "Sc", "Sc"], "cartesian_positions_angstrom": [[-0.768, 10.218, -15.042], [0.137, 1.626, -14.981], [2.569, 10.817, -14.9], [5.036, 4.591, -14.926], [1.156, 8.34, -14.894], [3.014, 6.408, -14.844], [-0.274, 5.939, -14.818], [-1.713, 3.538, -14.855], [1.688, 3.949, -14.833], [-2.249, 7.927, -14.795], [1.995, 1.861, -13.069], [0.929, 10.555, -12.802], [-4.162, 7.63, -12.693], [-0.435, 8.292, -12.659], [2.814, 8.685, -12.601], [3.327, 4.11, -12.636], [-0.112, 3.642, -12.606], [-2.017, 5.785, -12.602], [1.224, 6.09, -12.566], [4.38, 6.541, -12.459], [-1.652, 9.788, -10.497], [1.409, 9.868, -10.5], [-1.638, 4.555, -10.449], [1.507, 4.585, -10.454], [-0.15, 1.711, -10.443], [-2.906, 7.0, -10.385], [0.127, 6.983, -10.369], [3.157, 7.021, -10.36], [4.718, 4.553, -10.377], [-0.04, 3.57, -9.927], [3.082, 3.603, -9.928], [-0.08, 8.865, -9.884], [2.998, 8.892, -9.874], [-3.136, 8.861, -9.849], [1.596, 11.585, -9.735], [-1.433, 6.212, -9.614], [1.62, 6.227, -9.599], [4.619, 6.216, -9.536], [-0.019, 3.563, -7.942], [-0.037, 8.873, -7.932], [3.076, 3.575, -7.939], [3.042, 8.89, -7.928], [-3.103, 8.871, -7.913], [1.554, 11.565, -7.861], [-1.516, 6.214, -7.793], [1.558, 6.217, -7.78], [4.618, 6.221, -7.742], [1.53, 2.672, -7.324], [-0.012, 10.66, -7.304], [-1.555, 2.7, -7.254], [1.515, 8.016, -7.254], [-1.556, 8.01, -7.249], [3.074, 10.651, -7.244], [0.014, 5.31, -7.217], [-4.602, 7.995, -7.2], [3.081, 5.31, -7.192], [3.07, 10.653, -5.351], [-1.544, 8.006, -5.354], [-0.01, 10.658, -5.376], [4.608, 8.014, -5.354], [0.002, 5.317, -5.337], [1.529, 8.009, -5.355], [0.01, 0.0, -5.33], [1.533, 2.668, -5.382], [3.076, 5.316, -5.324], [1.53, 11.542, -4.722], [-3.076, 8.892, -4.719], [3.07, 3.542, -4.723], [3.07, 8.884, -4.715], [-1.542, 6.22, -4.724], [-0.006, 8.889, -4.724], [4.615, 6.225, -4.719], [0.001, 3.547, -4.718], [1.536, 6.224, -4.718], [1.538, 11.546, -2.831], [-3.077, 8.882, -2.831], [3.077, 3.553, -2.831], [3.077, 8.882, -2.831], [-1.538, 6.217, -2.831], [0.0, 8.882, -2.831], [4.615, 6.217, -2.831], [0.0, 3.553, -2.831], [1.538, 6.217, -2.831], [4.615, 4.441, -2.204], [0.0, 1.776, -2.204], [1.538, 4.441, -2.204], [1.538, 9.77, -2.204], [-3.077, 7.105, -2.204], [-1.538, 9.77, -2.204], [3.077, 7.105, -2.204], [-1.538, 4.441, -2.204], [0.0, 7.105, -2.204], [4.615, 4.441, -0.317], [0.0, 1.776, -0.317], [1.538, 4.441, -0.317], [1.538, 9.77, -0.317], [-3.077, 7.105, -0.317], [-1.538, 9.77, -0.317], [3.077, 7.105, -0.317], [-1.538, 4.441, -0.317], [0.0, 7.105, -0.317], [3.077, 10.658, 0.307], [-1.538, 7.993, 0.307], [0.0, 10.658, 0.307], [4.615, 7.993, 0.307], [0.0, 5.329, 0.307], [1.538, 7.993, 0.307], [0.0, 0.0, 0.307], [1.538, 2.664, 0.307], [3.077, 5.329, 0.307], [3.077, 10.658, 2.2], [-1.538, 7.993, 2.2], [0.0, 10.658, 2.2], [4.615, 7.993, 2.2], [0.0, 5.329, 2.2], [1.538, 7.993, 2.2], [0.0, 0.0, 2.2], [1.538, 2.664, 2.2], [3.077, 5.329, 2.2], [4.615, 4.441, 2.831], [0.0, 1.776, 2.831], [1.538, 4.441, 2.831], [1.538, 9.77, 2.831], [-3.077, 7.105, 2.831], [-1.538, 9.77, 2.831], [3.077, 7.105, 2.831], [-1.538, 4.441, 2.831], [0.0, 7.105, 2.831], [4.619, 4.433, 4.723], [0.001, 1.776, 4.706], [1.548, 4.438, 4.714], [1.528, 9.768, 4.734], [-3.079, 7.093, 4.725], [-1.532, 9.775, 4.721], [3.076, 7.106, 4.707], [-1.538, 4.438, 4.72], [-0.006, 7.111, 4.726], [1.541, 11.54, 5.376], [-3.075, 8.879, 5.313], [3.08, 3.559, 5.36], [3.076, 8.877, 5.347], [-1.535, 6.207, 5.364], [-0.013, 8.879, 5.379], [4.614, 6.221, 5.322], [0.007, 3.552, 5.341], [1.538, 6.215, 5.322], [-3.083, 8.869, 7.175], [4.613, 6.216, 7.192], [1.546, 6.218, 7.189], [3.067, 8.871, 7.23], [0.028, 3.555, 7.222], [-1.528, 6.193, 7.26], [3.119, 3.55, 7.272], [1.502, 11.519, 7.297], [-0.028, 8.917, 7.306], [6.14, 5.35, 7.811], [-1.523, 2.661, 7.829], [1.525, 7.984, 7.831], [1.561, 2.642, 7.828], [3.087, 5.361, 7.848], [3.084, 10.623, 7.889], [-1.585, 7.971, 7.876], [0.042, 5.318, 7.876], [-0.015, 10.664, 7.943], [0.148, 0.238, 9.665], [-1.379, 2.622, 9.677], [1.53, 7.748, 9.681], [1.484, 2.49, 9.689], [-2.044, 7.874, 9.712], [3.028, 5.605, 9.722], [-3.038, 5.242, 9.768], [0.251, 5.408, 9.765], [-0.192, 10.823, 10.296], [1.805, 4.258, 11.201], [-1.332, 4.428, 11.233], [4.746, 5.223, 11.362], [1.684, 9.473, 11.414], [-2.063, 9.263, 11.664], [-0.158, 7.176, 11.759], [-3.432, 6.812, 11.8], [3.124, 7.367, 11.838], [0.065, 2.184, 11.862], [0.998, 11.632, 13.845], [-0.367, 9.4, 13.786], [0.175, 4.862, 13.813], [2.046, 2.976, 13.901], [3.439, 5.249, 13.845], [-1.749, 6.894, 13.942], [2.996, 9.804, 13.885], [1.513, 7.358, 13.942], [-1.358, 2.449, 14.01], [-3.839, 8.631, 14.139], [1.251, 9.507, 16.161], [5.173, 5.721, 16.183], [-1.533, 4.693, 16.154], [-2.115, 8.957, 16.192], [1.81, 5.194, 16.141], [-3.533, 6.526, 16.196], [0.441, 2.818, 16.196], [-0.144, 7.106, 16.13], [-0.76, 11.328, 16.161], [3.186, 7.598, 16.165], [0.932, 11.637, 18.437], [-1.257, 2.546, 18.423], [-1.856, 6.807, 18.429], [2.2, 3.099, 18.37], [1.482, 7.342, 18.399], [-3.848, 8.669, 18.413], [0.118, 4.96, 18.386], [-0.449, 9.215, 18.432], [3.521, 5.493, 18.403], [2.912, 9.75, 18.428]]}}, {"contact_face": "(110)", "contact_strains_percent": [4.8, -6.1], "area_angstrom2": 57.4, "formula": "C63Ir21Sc24Si64", "electron_barrier_eV": 1.38, "hole_barrier_eV": 1.53, "interface_energy_J_per_m2": 1.72, "rough_electron_barrier_at_the_opposite_face_eV": 1.25, "k_mesh": [6, 4, 1], "largest_force_eV_per_angstrom": 0.061, "relaxation_settled": true, "thickest_mixed_layer_angstrom": 0.6, "contact_atoms": 45, "contact_atoms_over_3.6_angstrom_from_the_semiconductors": 28, "structure_from_the_learned_potential": {"lattice_angstrom": [[4.615, 2.664, 0.0], [-7.692, 7.993, 0.0], [4.448, -3.601, 36.445]], "species": ["Sc", "Ir", "Sc", "Sc", "Ir", "Sc", "Ir", "Ir", "Ir", "Sc", "Ir", "Sc", "Ir", "Sc", "Sc", "Ir", "Si", "Si", "Si", "Si", "Si", "Si", "Si", "C", "C", "C", "C", "C", "C", "C", "Si", "Si", "Si", "Si", "Si", "Si", "Si", "C", "C", "C", "C", "C", "C", "C", "Si", "Si", "Si", "Si", "Si", "Si", "Si", "C", "C", "C", "C", "C", "C", "C", "Si", "Si", "Si", "Si", "Si", "Si", "Si", "C", "C", "C", "C", "C", "C", "C", "Si", "Si", "Si", "Si", "Si", "Si", "Si", "C", "C", "C", "C", "C", "C", "C", "Si", "Si", "Si", "Si", "Si", "Si", "Si", "C", "C", "C", "C", "C", "C", "C", "Si", "Si", "Si", "Si", "Si", "Si", "Si", "C", "C", "C", "C", "C", "C", "C", "Si", "Si", "Si", "Si", "Si", "Si", "Si", "C", "C", "C", "C", "C", "C", "C", "Si", "Si", "Si", "Si", "Si", "Si", "Si", "C", "C", "C", "C", "C", "C", "C", "Sc", "Sc", "Sc", "Sc", "Ir", "Si", "Ir", "Ir", "Ir", "Sc", "Sc", "Ir", "Sc", "Sc", "Ir", "Ir", "Ir", "Ir", "Sc", "Sc", "Sc", "Sc", "Ir", "Ir", "Ir", "Ir", "Sc", "Sc", "Sc", "Sc"], "cartesian_positions_angstrom": [[-3.303, 9.863, -15.116], [-5.617, 8.531, -15.146], [-1.793, 4.521, -15.046], [-4.895, 5.819, -15.086], [-2.573, 7.149, -15.068], [1.311, 3.241, -14.973], [-0.963, 1.879, -14.985], [0.503, 5.851, -14.937], [-1.768, 9.11, -12.885], [-4.106, 7.896, -12.888], [3.002, 2.53, -12.85], [0.751, 1.062, -12.765], [-3.658, 5.241, -12.751], [-2.377, 2.768, -12.71], [-1.222, 6.295, -12.665], [0.222, 3.68, -12.395], [-6.175, 7.049, -10.524], [3.046, 1.842, -10.522], [0.175, 7.212, -10.482], [-1.405, 4.383, -10.431], [-3.062, 7.044, -10.432], [1.415, 4.334, -10.298], [-0.095, 1.896, -10.303], [-1.437, 6.227, -9.916], [1.481, 0.901, -9.887], [-3.119, 8.869, -9.841], [-3.009, 3.521, -9.822], [-4.615, 6.244, -9.733], [3.026, 3.56, -9.716], [-0.034, 3.556, -9.5], [-6.169, 8.881, -7.931], [-1.503, 6.23, -7.938], [-3.095, 8.878, -7.93], [-3.049, 3.548, -7.885], [-4.617, 6.23, -7.878], [3.063, 3.547, -7.833], [-0.008, 3.554, -7.703], [-3.05, 5.338, -7.299], [-1.547, 7.993, -7.291], [-3.076, 10.649, -7.276], [-4.63, 8.006, -7.277], [0.012, 5.366, -7.231], [1.545, 2.639, -7.212], [-1.557, 2.651, -7.186], [-4.618, 7.998, -5.371], [-3.066, 5.336, -5.375], [-1.542, 7.994, -5.377], [-1.549, 2.661, -5.316], [0.002, 5.352, -5.339], [0.007, -0.006, -5.366], [1.548, 2.648, -5.33], [1.538, 0.877, -4.716], [-4.613, 6.216, -4.743], [-3.078, 8.879, -4.732], [-3.078, 3.567, -4.711], [-1.542, 6.226, -4.724], [3.084, 3.544, -4.712], [0.004, 3.559, -4.719], [1.538, 0.888, -2.831], [-4.615, 6.217, -2.831], [-3.077, 8.882, -2.831], [-3.077, 3.553, -2.831], [-1.538, 6.217, -2.831], [3.077, 3.553, -2.831], [0.0, 3.553, -2.831], [0.0, 1.776, -2.204], [-6.153, 7.105, -2.204], [-4.615, 9.77, -2.204], [0.0, 7.105, -2.204], [-3.077, 7.105, -2.204], [1.538, 4.441, -2.204], [-1.538, 4.441, -2.204], [0.0, 1.776, -0.317], [-6.153, 7.105, -0.317], [-4.615, 9.77, -0.317], [0.0, 7.105, -0.317], [-3.077, 7.105, -0.317], [1.538, 4.441, -0.317], [-1.538, 4.441, -0.317], [-4.615, 7.993, 0.307], [-3.077, 5.329, 0.307], [-1.538, 7.993, 0.307], [-1.538, 2.664, 0.307], [0.0, 5.329, 0.307], [0.0, 0.0, 0.307], [1.538, 2.664, 0.307], [-4.615, 7.993, 2.2], [-3.077, 5.329, 2.2], [-1.538, 7.993, 2.2], [-1.538, 2.664, 2.2], [0.0, 5.329, 2.2], [0.0, 0.0, 2.2], [1.538, 2.664, 2.2], [0.0, 1.776, 2.831], [-6.153, 7.105, 2.831], [-4.615, 9.77, 2.831], [0.0, 7.105, 2.831], [-3.077, 7.105, 2.831], [1.538, 4.441, 2.831], [-1.538, 4.441, 2.831], [-0.003, 1.775, 4.724], [-6.154, 7.107, 4.717], [-4.62, 9.77, 4.72], [0.002, 7.102, 4.716], [-3.073, 7.105, 4.714], [1.538, 4.434, 4.725], [-1.537, 4.435, 4.72], [1.534, 0.889, 5.352], [-4.611, 6.217, 5.333], [-3.08, 8.883, 5.337], [-3.076, 3.548, 5.347], [-1.534, 6.211, 5.344], [3.076, 3.55, 5.36], [-0.003, 3.549, 5.363], [-4.61, 6.216, 7.21], [-3.086, 8.887, 7.218], [-3.074, 3.55, 7.231], [-1.537, 6.205, 7.229], [1.529, 0.892, 7.244], [3.077, 3.543, 7.254], [0.004, 3.545, 7.258], [-1.542, 7.993, 7.803], [-4.623, 7.992, 7.834], [-3.077, 5.321, 7.85], [0.012, 5.326, 7.867], [-7.689, 7.984, 7.869], [-1.546, 2.66, 7.885], [1.539, 2.667, 7.888], [-1.543, 7.994, 9.663], [-4.626, 7.959, 9.723], [-3.101, 5.364, 9.755], [0.045, 5.361, 9.756], [-1.565, 2.625, 9.785], [-3.04, 10.604, 9.786], [1.57, 2.696, 9.804], [-1.528, 6.237, 10.356], [-4.651, 6.203, 10.356], [-3.081, 8.83, 10.41], [1.533, 0.911, 10.422], [-0.018, 3.55, 10.443], [3.13, 3.51, 10.453], [-3.064, 3.59, 10.476], [-1.352, 4.644, 11.919], [-0.099, 1.806, 12.007], [-4.722, 9.124, 12.153], [-2.04, 7.657, 12.225], [-4.252, 6.173, 12.525], [0.883, 6.389, 12.532], [-1.682, 2.987, 14.108], [1.218, 1.64, 14.454], [-3.532, 8.258, 14.549], [0.577, 4.313, 14.439], [-5.866, 6.981, 14.499], [-0.487, 6.913, 14.578], [-2.727, 5.532, 14.627], [3.515, 2.955, 14.619], [1.937, 3.606, 16.809], [-2.736, 10.268, 16.857], [-1.123, 4.931, 16.808], [-4.29, 6.256, 16.85], [-0.385, 2.313, 16.771], [-5.039, 8.906, 16.84], [1.16, 6.263, 16.827], [-1.973, 7.6, 16.829], [1.132, 1.573, 19.108], [-3.492, 8.266, 19.149], [-1.928, 2.923, 19.056], [-0.4, 6.937, 19.098], [3.441, 2.917, 19.106], [-5.792, 6.909, 19.151], [0.381, 4.247, 19.086], [-2.711, 5.619, 19.098]]}, "structure_relaxed_in_r2scan": {"lattice_angstrom": [[4.615, 2.664, 0.0], [-7.692, 7.993, 0.0], [4.459, -3.587, 36.428]], "species": ["Sc", "Ir", "Sc", "Sc", "Ir", "Sc", "Ir", "Ir", "Ir", "Sc", "Ir", "Sc", "Ir", "Sc", "Sc", "Ir", "Si", "Si", "Si", "Si", "Si", "Si", "Si", "C", "C", "C", "C", "C", "C", "C", "Si", "Si", "Si", "Si", "Si", "Si", "Si", "C", "C", "C", "C", "C", "C", "C", "Si", "Si", "Si", "Si", "Si", "Si", "Si", "C", "C", "C", "C", "C", "C", "C", "Si", "Si", "Si", "Si", "Si", "Si", "Si", "C", "C", "C", "C", "C", "C", "C", "Si", "Si", "Si", "Si", "Si", "Si", "Si", "C", "C", "C", "C", "C", "C", "C", "Si", "Si", "Si", "Si", "Si", "Si", "Si", "C", "C", "C", "C", "C", "C", "C", "Si", "Si", "Si", "Si", "Si", "Si", "Si", "C", "C", "C", "C", "C", "C", "C", "Si", "Si", "Si", "Si", "Si", "Si", "Si", "C", "C", "C", "C", "C", "C", "C", "Si", "Si", "Si", "Si", "Si", "Si", "Si", "C", "C", "C", "C", "C", "C", "C", "Sc", "Sc", "Sc", "Sc", "Ir", "Si", "Ir", "Ir", "Ir", "Sc", "Sc", "Ir", "Sc", "Sc", "Ir", "Ir", "Ir", "Ir", "Sc", "Sc", "Sc", "Sc", "Ir", "Ir", "Ir", "Ir", "Sc", "Sc", "Sc", "Sc"], "cartesian_positions_angstrom": [[-3.3, 9.862, -15.1], [-5.611, 8.522, -15.137], [-1.794, 4.519, -15.029], [-4.904, 5.806, -15.068], [-2.589, 7.152, -15.06], [1.314, 3.237, -14.963], [-0.958, 1.868, -14.974], [0.501, 5.846, -14.931], [-1.772, 9.107, -12.872], [-4.092, 7.879, -12.864], [3.01, 2.519, -12.845], [0.759, 1.061, -12.739], [-3.649, 5.223, -12.75], [-2.413, 2.758, -12.693], [-1.238, 6.306, -12.637], [0.182, 3.661, -12.42], [-6.17, 7.047, -10.522], [3.051, 1.838, -10.514], [0.181, 7.213, -10.482], [-1.407, 4.378, -10.43], [-3.053, 7.053, -10.436], [1.405, 4.342, -10.298], [-0.088, 1.912, -10.319], [-1.432, 6.226, -9.917], [1.49, 0.899, -9.881], [-3.112, 8.871, -9.828], [-3.011, 3.525, -9.808], [-4.606, 6.249, -9.735], [3.029, 3.577, -9.736], [-0.034, 3.559, -9.493], [-6.172, 8.883, -7.932], [-1.499, 6.227, -7.94], [-3.098, 8.879, -7.924], [-3.045, 3.545, -7.881], [-4.618, 6.232, -7.882], [3.062, 3.553, -7.847], [-0.009, 3.556, -7.705], [-3.051, 5.338, -7.296], [-1.546, 7.993, -7.288], [-3.079, 10.654, -7.272], [-4.632, 8.005, -7.27], [0.014, 5.364, -7.222], [1.545, 2.644, -7.212], [-1.554, 2.652, -7.18], [-4.62, 7.999, -5.371], [-3.066, 5.336, -5.375], [-1.543, 7.992, -5.377], [-1.551, 2.658, -5.316], [0.001, 5.352, -5.337], [0.004, -0.005, -5.365], [1.547, 2.649, -5.332], [1.537, 0.879, -4.714], [-4.614, 6.217, -4.741], [-3.078, 8.879, -4.731], [-3.077, 3.566, -4.708], [-1.541, 6.224, -4.721], [3.082, 3.544, -4.708], [0.003, 3.557, -4.717], [1.538, 0.888, -2.831], [-4.615, 6.217, -2.831], [-3.077, 8.882, -2.831], [-3.077, 3.553, -2.831], [-1.538, 6.217, -2.831], [3.077, 3.553, -2.831], [0.0, 3.553, -2.831], [0.0, 1.776, -2.204], [-6.153, 7.105, -2.204], [-4.615, 9.77, -2.204], [0.0, 7.105, -2.204], [-3.077, 7.105, -2.204], [1.538, 4.441, -2.204], [-1.538, 4.441, -2.204], [0.0, 1.776, -0.317], [-6.153, 7.105, -0.317], [-4.615, 9.77, -0.317], [0.0, 7.105, -0.317], [-3.077, 7.105, -0.317], [1.538, 4.441, -0.317], [-1.538, 4.441, -0.317], [-4.615, 7.993, 0.307], [-3.077, 5.329, 0.307], [-1.538, 7.993, 0.307], [-1.538, 2.664, 0.307], [0.0, 5.329, 0.307], [0.0, 0.0, 0.307], [1.538, 2.664, 0.307], [-4.615, 7.993, 2.2], [-3.077, 5.329, 2.2], [-1.538, 7.993, 2.2], [-1.538, 2.664, 2.2], [0.0, 5.329, 2.2], [0.0, 0.0, 2.2], [1.538, 2.664, 2.2], [0.0, 1.776, 2.831], [-6.153, 7.105, 2.831], [-4.615, 9.77, 2.831], [0.0, 7.105, 2.831], [-3.077, 7.105, 2.831], [1.538, 4.441, 2.831], [-1.538, 4.441, 2.831], [-0.002, 1.775, 4.724], [-6.155, 7.11, 4.718], [-4.618, 9.772, 4.72], [0.002, 7.103, 4.717], [-3.075, 7.106, 4.716], [1.537, 4.436, 4.725], [-1.536, 4.437, 4.72], [1.535, 0.893, 5.349], [-4.613, 6.218, 5.333], [-3.079, 8.884, 5.335], [-3.076, 3.548, 5.346], [-1.535, 6.212, 5.341], [3.075, 3.552, 5.356], [-0.002, 3.55, 5.361], [-4.613, 6.218, 7.214], [-3.087, 8.888, 7.22], [-3.074, 3.551, 7.232], [-1.54, 6.207, 7.228], [1.531, 0.892, 7.244], [3.079, 3.544, 7.254], [0.004, 3.548, 7.26], [-1.544, 7.992, 7.807], [-4.623, 7.995, 7.836], [-3.079, 5.32, 7.845], [0.008, 5.33, 7.87], [-7.687, 7.987, 7.868], [-1.546, 2.66, 7.88], [1.539, 2.669, 7.887], [-1.544, 7.992, 9.668], [-4.626, 7.952, 9.726], [-3.113, 5.357, 9.749], [0.041, 5.362, 9.76], [-1.562, 2.626, 9.782], [-3.052, 10.602, 9.785], [1.575, 2.686, 9.802], [-1.546, 6.233, 10.362], [-4.648, 6.202, 10.345], [-3.09, 8.828, 10.404], [1.525, 0.902, 10.431], [-0.016, 3.544, 10.438], [3.127, 3.513, 10.454], [-3.068, 3.583, 10.471], [-1.348, 4.639, 11.918], [-0.087, 1.804, 11.995], [-4.746, 9.059, 12.185], [-2.04, 7.684, 12.235], [-4.26, 6.183, 12.508], [0.9, 6.379, 12.526], [-1.704, 2.997, 14.176], [1.207, 1.634, 14.486], [-3.512, 8.28, 14.574], [0.57, 4.296, 14.414], [-5.853, 6.992, 14.505], [-0.471, 6.928, 14.601], [-2.73, 5.552, 14.616], [3.508, 2.967, 14.622], [1.947, 3.614, 16.804], [-2.727, 10.267, 16.86], [-1.126, 4.934, 16.784], [-4.276, 6.266, 16.859], [-0.371, 2.314, 16.774], [-5.033, 8.918, 16.842], [1.17, 6.261, 16.814], [-1.966, 7.607, 16.834], [1.135, 1.585, 19.117], [-3.486, 8.268, 19.159], [-1.924, 2.931, 19.053], [-0.391, 6.937, 19.095], [3.446, 2.925, 19.105], [-5.79, 6.919, 19.15], [0.383, 4.255, 19.078], [-2.705, 5.624, 19.098]]}}], "notes_on_the_results": {"notes": ["at hole barriers under 0.48 eV the Fermi level is inside r²SCAN's own valence band, whose holes may hold the barrier up", "the search could add or remove atoms at the chemical potentials given, as if from a reservoir, and the interface energy includes what that gained; had the two crystals been their only source, with pure elements left over, the same cells would give 2.27 J/m², or less if those elements reacted in turn"]}, "run_times": ["structure search with the learned potential PET-MAD, 4 runs (160 to 212 atoms): 854 to 1,250 s each on 16 vCPUs (AMD EPYC).", "r²SCAN relaxation in our DFT code, 4 runs (160 to 212 atoms): 112 to 769 s each on 16 vCPUs (AMD EPYC, Intel Xeon).", "r²SCAN single point in our DFT code (160 atoms): 950 s on 16 vCPUs (Intel Xeon).", "r²SCAN single point in our DFT code, 3 runs (172 to 212 atoms): 181 to 681 s each on 16 vCPUs (AMD EPYC, Intel Xeon)."]}